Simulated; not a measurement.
{"formula": "CaF2", "space_group": "Fm-3m", "property": "the optical frequencies, with the atoms that move in each", "method": {"name": "lattice dynamics at Γ, starting from the crystal as relaxed in vdW-DF2", "program": "VASP 6.6.1", "run_in": "vdW-DF2", "as_run": ["VASP calculated the vibrations at Γ from displacements in vdW-DF2, for the relaxed crystal."], "in_general": "The harmonic frequencies at the zone centre of the primitive cell are calculated in the ground state's own method and magnetic order, for a metal or an insulator. They leave out the longitudinal shift, anharmonicity and the rest of the zone, so they can't show that a crystal is stable. Against 15 or more crystals' measurements, r²SCAN's and HSE06's highest frequency was typically 2 or 3% off, more if soft. Our DFT code gives the force constants, or VASP the forces on displaced atoms, from which our own scripts take them. The scripts impose the crystal's symmetry and the acoustic sum rule, and find the modes."}, "notes": ["VASP calculated the vibrations at Γ from displacements in vdW-DF2, for the relaxed crystal."], "values": {"lowest_optical_vibration_at_Γ_in_cm⁻¹": 245, "highest_vibration_at_Γ_without_the_longitudinal_shift_in_cm⁻¹": 315}, "structure": {"cell": {"a": 5.543}, "sites": [["Ca", "4a", 0, 0, 0], ["F", "8c", 0.25, 0.25, 0.25]], "relaxed_in": "vdW-DF2", "starting_structure": "a measured one from the Crystallography Open Database"}, "notes_on_the_results": {"notes": ["Optical vibrations at Γ in cm⁻¹, each with the element that has the largest share of its kinetic energy: 245 (×3, 51% F), 315 (×3, 100% F). In a polar crystal these are the transverse frequencies.", "Each element's frequency in cm⁻¹, if one of its atoms moved in every primitive cell, all in step, with the other atoms held, as a root mean square over sites and directions: Ca 171 and F 255. That leaves out the forces between an atom and its own copies, the nearest 3.9 Å away, so an atom that moved alone could be far faster. The root mean square of all the frequencies at Γ, with the three acoustic ones as zero, is 231 cm⁻¹."]}, "run_times": {"this_calculation": ["VASP, vdW-DF2 forces in one displaced cell for Γ phonons, 2 runs (3 atoms, 6×6×6 k-mesh): 18 to 24 s each on 16 vCPUs."]}}